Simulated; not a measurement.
{"formula": "GaSb", "space_group": "P4_2/mnm", "property": "band gap", "method": {"name": "HSE06, without phonons or spin–orbit coupling, but for the values that name the coupling", "program": "dft"}, "notes": ["The change that spin–orbit coupling makes to the gap is from HSE06 made self-consistent with it.", "In our tests on 16 gaps under 4 eV, HSE06 with the coupling was 0.2 eV narrower than measured on average, and it can be 1 eV narrower in an ionic crystal."], "structure": {"cell": {"a": 7.459, "c": 4.32}, "sites": [["Ga", "4f", 0.1751, 0.1751, 0], ["Sb", "4g", 0.1829, 0.8171, 0]], "relaxed_in": "r²SCAN+rVV10", "starting_structure": "a calculated one from the Alexandria database"}, "values": {"band_gap_eV": 0.72, "gap_type": "indirect", "valence_top_at": "Γ", "conduction_bottom_at": "A", "least_direct_gap_eV": 0.89, "least_direct_gap_at": "Γ", "band_gap_with_spin_orbit_eV": 0.47, "least_direct_gap_with_spin_orbit_eV": 0.65}, "measured": ["Measured on GaSb (phase not stated): band gap 0.67 eV (near room temperature).", "Measured on GaSb (zinc blende, F-43m): band gap 0.81 eV (0 K, low-temperature photoluminescence).", "Measured on GaSb (zincblende, F-43m): band gap 0.81 eV (4 K).", "Measured on GaSb (zincblende, F-43m): band gap 0.75 eV (300 K, direct).", "Measured on GaSb (sphalerite, F-43m): band gap 0.72 eV (at Γ)."], "ground_state": {"method": "r²SCAN+rVV10", "program": "dft", "energy_above_hull_meV_per_atom": 92, "band_gap_eV": 0.39, "band_gap_with_spin_orbit_eV": 0.17, "magnetic_order": "none"}, "notes_on_the_results": {"notes": ["The remaining notes are on the crystal's structure and ground state.", "The crystal lies 92 meV per atom above another structure of this formula, one from the Materials Project in space group F-43m."], "on_the_method": {"known_error": "In our tests on 27 semiconductors to which it gave under 1 eV, HSE06 missed the measured gap by 0.2 eV on average."}}, "run_times": {"this_property": ["HSE06 single point with band energies (8 atoms, 64 k-points, bands at 3 k-points): 28 s on 16 vCPUs (AMD EPYC).", "HSE06 single point (8 atoms, 16 k-points): 11 s on 16 vCPUs (AMD EPYC).", "HSE06+SOC single point (8 atoms, 16 k-points): 52 s on 16 vCPUs (AMD EPYC).", "Together these used 24 vCPU-minutes."]}}